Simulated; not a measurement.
{"formula": "BaAu2SnTe4", "space_group": "I222", "property": "Bader charges", "method": {"name": "r²SCAN+rVV10, with Bader's analysis of the density", "program": "our DFT code", "known_error": "In our tests on over 100 crystals, our DFT code's and VASP's mean charges of an element differed by 0.01 e in the median, and by about 0.3 e at most, in perchlorates, where our DFT code's match a calculation with all the electrons."}, "notes": ["A Bader charge is not an oxidation state: in a salt it's usually smaller, and in an alloy it also counts how the atoms share the space.", "Our own script averages the atoms' charges, and gives any maximum of the density on a bond between two like atoms of a non-metal or metalloid to those atoms.", "The values leave out spin–orbit coupling.", "The remaining notes are on the crystal's structure and ground state.", "The ground state's two gaps alone don't show whether spin–orbit coupling has inverted the bands.", "Without spin–orbit coupling, a narrow gap in r²SCAN+rVV10 of a compound of Sb, Te, Hg or Tl can be too wide as well as too narrow."], "values": {"mean_charges_e": {"Ba": 1.47, "Au": -0.25, "Sn": 0.79, "Te": -0.44}, "mean_basin_volumes_Å3": {"Ba": 30.1, "Au": 28.6, "Sn": 24.1, "Te": 40.0}}, "structure": {"cell": {"a": 7.363, "b": 8.464, "c": 8.786}, "sites": [["Ba", "2a", 0, 0, 0], ["Au", "4j", 0, 0.5, 0.167], ["Sn", "2c", 0, 0, 0.5], ["Te", "8k", 0.2199, 0.1892, 0.3184]], "relaxed_in": "r²SCAN+rVV10", "starting_structure": "a calculated one from the Alexandria database"}, "ground_state": {"method": "r²SCAN+rVV10", "program": "our DFT code", "energy_above_hull_meV_per_atom": 37, "magnetic_order": "none"}, "run_times": {"this_property": ["Our DFT code, r²SCAN+rVV10 single point with Bader charges (8 atoms, 7×7×7 k-mesh): 23 s on 16 vCPUs (AMD EPYC)."]}}